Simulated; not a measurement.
{"formula": "MgZr5N6", "space_group": "C2/m", "property": "electric field gradients and quadrupole couplings", "method": {"name": "r²SCAN", "program": "dft", "known_error": "In our tests on 74 crystals, 83 quadrupole couplings of various elements lay typically 10% from the measured ones, and within 25% four times in five, though small ones can be far off."}, "notes": ["The gradients are for atoms at rest. Vzz is the tensor's principal value of largest size. A coupling is the size of eQVzz/h, for the isotope's tabulated quadrupole moment Q (Stone, IAEA, INDC(NDS)-0833, 2021). A site's number counts its element's sites in the structure's order."], "caution": "Some of these results are doubtful; see the notes after them.", "structure": {"cell": {"a": 5.576, "b": 9.67, "c": 5.575, "beta": 109.55}, "sites": [["Mg", "2a", 0, 0, 0], ["Zr", "2d", 0, 0.5, 0.5], ["Zr", "4g", 0, 0.3342, 0], ["Zr", "4h", 0, 0.1628, 0.5], ["N", "4i", 0.2463, 0, 0.7557], ["N", "8j", 0.2479, 0.1648, 0.2499]], "relaxed_in": "r²SCAN", "starting_structure": "a calculated one from the Alexandria database"}, "values": {"sites": {"Mg": {"Vzz_1e21_V_per_m2": -0.15, "asymmetry": 0.25, "isotope": "25Mg", "quadrupole_coupling_size_MHz": 0.719, "highest_NQR_line_MHz": 0.213}, "Zr1": {"Vzz_1e21_V_per_m2": 1.73, "asymmetry": 0.93, "isotope": "91Zr", "quadrupole_coupling_size_MHz": 7.36, "highest_NQR_line_MHz": 1.97}, "Zr2": {"Vzz_1e21_V_per_m2": 0.96, "asymmetry": 0.56, "isotope": "91Zr", "quadrupole_coupling_size_MHz": 4.09, "highest_NQR_line_MHz": 1.16}, "Zr3": {"Vzz_1e21_V_per_m2": -0.71, "asymmetry": 0.86, "isotope": "91Zr", "quadrupole_coupling_size_MHz": 3.0, "highest_NQR_line_MHz": 0.812}, "N1": {"Vzz_1e21_V_per_m2": 0.72, "asymmetry": 0.53, "Vzz_axis": "along its bonds to Mg and Zr", "isotope": "14N", "quadrupole_coupling_size_MHz": 0.356, "highest_NQR_line_MHz": 0.313}, "N2": {"Vzz_1e21_V_per_m2": 0.41, "asymmetry": 0.42, "Vzz_axis": "at 12° to its shortest bond (to Mg)", "isotope": "14N", "quadrupole_coupling_size_MHz": 0.203, "highest_NQR_line_MHz": 0.174}}}, "ground_state": {"method": "r²SCAN", "program": "dft", "energy_above_hull_meV_per_atom": 17, "magnetic_order": "none"}, "notes_on_the_results": {"notes": ["At N2, a coarser mesh of k-points changes the gradient by 10%.", "By Löwdin's projections, N1's p orbital along the axis of Vzz holds 1.47 electrons, and the two across it 1.44 each on average; N2's p orbital along the axis of Vzz holds 1.48 electrons, and the two across it 1.44 each on average. These counts move charge from anions to cations, so they compare only between sites with like neighbours, and to about 0.03 electron. In our tests an imbalance of under 0.2 electron followed the gradient poorly.", "At Mg, Zr1, Zr2 and Zr3, a coarser mesh of k-points may change the gradient by up to a quarter, or by 0.04 × 10²¹ V/m² where it is small.", "Where the asymmetry is near 1, Vzz's sign and axis say little."]}, "run_times": {"this_property": ["r²SCAN single point with electric field gradients, 2 runs (12 atoms): 9 s (600 k-points) and 15 s (1,440 k-points) on 16 vCPUs (AMD EPYC).", "r²SCAN single point (12 atoms, 600 k-points): 8 s on 16 vCPUs (AMD EPYC).", "Together these used 8.5 vCPU-minutes."]}}